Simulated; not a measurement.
{"subject": "Diffusion of one Cu adatom on Ru(0001) with Au in a quarter of its top layer", "series": ["Adatoms on Ru(0001) with Au in a quarter of its top layer, in which the adatom changes", "Cu adatoms on Ru(0001), with a solute in a quarter of its top layer, in which the solute changes"], "substrate": "The cell has Au₄Ru₆₀ and one adatom, in 10.79 × 10.79 Å at 60°, and is 21.9 Å high. It was cut from the hcp crystal (a = 2.697 Å in r²SCAN+rVV10, and r²SCAN+rVV10's c/a of 1.577), with close-packed rows along x, and its lowest 32 atoms are held. The added element's arrangement is a chosen model, p(2×2), and wasn't compared with others, such as mixed, clustered or misfitted ones. The clean slab was relaxed in each semilocal method, also from one random shake, which found nothing lower by over 0.02 eV. No other reconstruction was tried, whatever the real face does.", "method": {"r²SCAN+rVV10": "Plane-wave PAW in the DFT code, with a cutoff of 450 eV (the middle of a smooth one), 3 × 3 k-points centred on Γ, Gaussian smearing of 0.15 eV extrapolated to zero, and a dipole correction. Sites and saddles were run without spin, unless a test of each found a lower magnetic state. Each site and saddle is converged to 0.03 eV/Å on DFT's own forces, and each saddle's DFT curvature along its path is negative or nearly zero, unless a doubt says otherwise. Forces had an SCF tolerance of 1e-6 eV an atom, which is looser than the default. Each energy had the default, and the program's search for lower electronic states. In a magnetic slab that search keeps the order of the slab's moments.", "PBEsol": "Converged in the same way at its own lattice constant (-0.2%), with a cutoff of 420 eV. Its points began at r²SCAN+rVV10's, and it had no search of its own for other sites or paths.", "RPBE": "Converged in the same way at its own lattice constant (+1.4%), with a cutoff of 420 eV. Its points began at r²SCAN+rVV10's, and it had no search of its own for other sites or paths.", "search": "The learned potential PET-MAD-S v1.6.0, corrected to this case's 11 r²SCAN+rVV10 points, proposed the structures. From 9 unlike places it found 2 sites and traced 1 path between sites, and 5 exchanges with one surface atom, of which DFT followed the lowest if it came within about 0.6 eV of the hops. Every energy here is DFT's, but which sites a saddle joins, and the stability of each point in other directions, rest on that corrected potential. An exchange that DFT didn't follow can still end far below the adatom's lowest site.", "left_out": "The energies have no zero-point or thermal part, and no spin–orbit coupling. The cell is neutral, and the surface has no defects but those named."}, "known_errors": ["No measurement on a strained, capped, alloyed or partly covered metal was compared. Against 87 measured barriers on flat faces, mostly of metals, r²SCAN+rVV10's median error is 26% (0.08 eV), more often too high than too low, which misses our mark of 20%. Between cases that share an adatom or a substrate and differ by over 0.1 eV, it has the right order in 169 of 186 pairs, with a mean error of 47% of the mean difference. The measurements have errors too, and those of different laboratories sometimes differ severalfold. On the 67 that all three have, the median errors are 25% in r²SCAN+rVV10, 26% in PBEsol and 19% in RPBE.", "Against 26 measured adsorption energies of metal atoms, nearly all on metals, r²SCAN+rVV10's median error is 26% (0.53 eV; always guessing the measured median gives 15%), and it binds too strongly in 21. That misses our mark of 10%.", "A harder search from other starts, begun on another potential, was made for 24 random cases of this sort. It changed none of 31 barriers by over 0.03 eV, and 2 more had a value in only one of the searches. Rearranged structures are only met by chance, and it met one over 0.1 eV below the usual search's lowest in 1 of those cases. In one its lowest site was 1.6 eV (20%) higher.", "In 15 random cases on flat metals, two more layers with a finer k-mesh and more vacuum changed barriers by a mean of 0.01 eV (2% of their mean size) and at most 0.03 eV, and adsorption energies by a mean of 0.04 eV (1% or less of their mean size) and at most 0.14 eV. In 1 case the larger cell gave no barrier. In one more the two cells' lowest sites were unlike structures, 2.8 eV apart.", "In 11 random cases on flat metals, a wider cell changed barriers by a mean of 0.01 eV (3% of their mean size) and at most 0.07 eV, and adsorption energies by a mean of 0.04 eV (1% of their mean size) and at most 0.11 eV. In one more the two cells' lowest sites were unlike structures, 1.1 eV apart."], "meanings": "An adsorption energy is from the clean slab and the free atom, and is negative where the atom binds. A barrier for hopping is the highest saddle on the lowest route that was found from the adatom's lowest site to a copy of it, less that site's energy. A structure counts as rearranged, and not as a site, if an atom of the slab has left its place, or if the adatom lies over 2 Å below where it would touch the slab from above (by covalent radii).", "doubts": ["Some of these results are doubtful; see the notes after them."], "energies_eV": {"barrier for hopping, in the easiest direction": {"r²SCAN+rVV10": 0.358, "PBEsol": 0.381, "RPBE": 0.337}, "adsorption energy": {"r²SCAN+rVV10": -3.524, "PBEsol": -3.521, "RPBE": -2.699}}, "agreement_between_methods": ["The barrier for hopping spans 0.044 eV among these 3 methods, or 12% of their mean size.", "The adsorption energy spans 0.825 eV among these 3 methods, or 25% of their mean size.", "They agree on the sign of each energy that more than one of them gives."], "rates_per_second": {"about": "At 25, 100, 250 and 400 °C, for crossing one copy of that saddle from the site that its barrier counts from, by transition-state theory with no tunnelling or recrossing. Every method takes r²SCAN+rVV10's prefactors, which treat the adatom alone, on a held slab, as a quantum harmonic oscillator. The prefactors haven't been checked against measurements, and an error of 0.1 eV in a barrier changes a rate 49-fold at 25 °C and 5.6-fold at 400 °C.", "hopping, in the easiest direction": {"prefactor": "1.8e12, 1.8e12, 1.8e12, 1.8e12 (from vibrations of 2.5, 2.5 and 5.7 THz at the site, and 3.4 and 6.0 THz across the saddle)", "r²SCAN+rVV10": "1.6e6, 2.7e7, 6.5e8, 3.8e9", "PBEsol": "6.6e5, 1.3e7, 3.9e8, 2.5e9", "RPBE": "3.6e6, 5.1e7, 1.0e9, 5.4e9", "fastest_over_slowest": "5.5, 3.9, 2.7, 2.1"}}, "routes_in_r²SCAN+rVV10": {"barrier for hopping, in the easiest direction": "Routes of this height span the whole plane. On the corrected potential one of them has 2 moves, of 3.1 and 3.1 Å, and advances by (-5.4, 0.0) Å."}, "sites_and_saddles_in_r²SCAN+rVV10": {"lowest site": {"place": "an hcp hollow (above an atom of the second layer)", "nearest_neighbours_A": "3 Ru at 2.50", "height_over_the_clean_slab's_outermost_atom_A": 1.63, "most_displaced_atom_of_the_slab": "Ru, by 0.06 Å", "adatom's_Bader_charge_e": 0.12, "adatom's_Hirshfeld_moment_muB": 0.0, "change_in_the_work_function_eV": -0.39, "atoms_around_the_adatom_A": "Cu 0.00 0.00 0.00; Ru -1.39 -0.80 -1.92; Ru 0.00 1.61 -1.92; Ru 1.39 -0.81 -1.92; Au -2.70 1.56 -1.61; Au 2.70 1.56 -1.61; Au 0.00 -3.12 -1.61; Ru 0.00 0.00 -3.99"}, "saddle of the hop": {"energy_over_the_lowest_site_eV": 0.358, "place": "0.3 Å from a bridge", "nearest_neighbours_A": "1 Ru at 2.37, 1 Au at 2.51", "height_over_the_clean_slab's_outermost_atom_A": 1.8, "most_displaced_atom_of_the_slab": "Au, by 0.07 Å", "adatom's_Bader_charge_e": 0.18, "adatom's_Hirshfeld_moment_muB": 0.0, "cell's_moment_muB": 0.4, "change_in_the_work_function_eV": -0.44, "adatom's_rough_share_of_the_motion_along_the_path": 0.99, "atoms_around_the_adatom_A": "Cu 0.00 0.00 0.00; Ru -0.49 -0.88 -2.14; Au 0.89 1.52 -1.78; Ru -1.82 1.44 -2.07; Ru 2.20 -0.85 -2.07; Ru -3.18 -0.87 -2.09; Ru 0.86 -3.22 -2.09; Au -1.84 -3.20 -1.80"}, "other site 1": {"energy_over_the_lowest_site_eV": 0.008, "place": "an fcc hollow (above no atom of the second layer)", "nearest_neighbours_A": "3 Ru at 2.52", "height_over_the_clean_slab's_outermost_atom_A": 1.67, "most_displaced_atom_of_the_slab": "Ru, by 0.03 Å", "adatom's_Bader_charge_e": 0.11, "adatom's_Hirshfeld_moment_muB": 0.0, "change_in_the_work_function_eV": -0.39, "atoms_around_the_adatom_A": "Cu 0.00 0.00 0.00; Ru -1.38 0.79 -1.96; Ru 1.38 0.79 -1.96; Ru 0.00 -1.59 -1.96; Au 0.00 3.11 -1.64; Au 2.70 -1.56 -1.64; Au -2.70 -1.56 -1.64"}}, "clean_surface": {"work_function_eV": {"r²SCAN+rVV10": 5.2, "PBEsol": 5.24, "RPBE": 4.93}, "top_layer's_d_band_centre_from_the_Fermi_level_eV": {"r²SCAN+rVV10": {"Au": -4.36, "Ru": -1.57}}, "largest_Hirshfeld_moment_of_an_atom_muB": {"r²SCAN+rVV10": 0.24, "PBEsol": 0.0, "RPBE": 0.0}}, "free_atom": {"moment_muB": {"r²SCAN+rVV10": 1.0, "PBEsol": 1.0, "RPBE": 1.0}}, "notes_on_the_results": {"doubts": ["For the other site 1, the program warned in r²SCAN+rVV10 that it couldn't rule out a lower magnetic state.", "The clean slab is magnetic in r²SCAN+rVV10 (up to 0.24 μB on an atom), but not in PBEsol and RPBE. That magnetism may be an error of the functional, which its values then carry."]}, "run_times": ["r²SCAN+rVV10 relaxation of a bulk metal in the DFT code (2 atoms): 12 s on 8 vCPUs (AMD EPYC).", "r²SCAN+rVV10 relaxation of a clean slab (64 atoms): 1,665 s on 16 vCPUs (AMD EPYC).", "search for sites and paths on the learned potential PET-MAD-S v1.6.0 (65 atoms): 245 s on 8 vCPUs (Intel Xeon).", "r²SCAN+rVV10 single points that steer the search in the DFT code, 3 runs (65 atoms): 32 to 131 s each on 16 vCPUs (AMD EPYC, Intel Xeon).", "search for sites and paths on the learned potential PET-MAD-S v1.6.0, corrected to the DFT points so far, 2 runs (65 atoms): 231 to 288 s each on 8 vCPUs (AMD EPYC).", "r²SCAN+rVV10 points that settle a minimum, and its search for lower states, in the DFT code, 2 runs (65 atoms): 1,994 to 2,695 s each on 16 vCPUs (Intel Xeon, Intel Xeon 6975P-C).", "r²SCAN+rVV10 points that settle a saddle, and its search for lower states, in the DFT code (65 atoms): 1,886 s on 16 vCPUs (AMD EPYC).", "r²SCAN+rVV10 single point of a clean slab, with the search for lower states, in the DFT code (64 atoms): 3,186 s on 16 vCPUs (Intel Xeon).", "r²SCAN+rVV10 states of a free atom in the DFT code (1 atoms): 31 s on 8 vCPUs (AMD EPYC).", "r²SCAN+rVV10 single points for the adatom's vibrations in the DFT code, 2 runs (65 atoms): 492 to 1,179 s each on 16 vCPUs (AMD EPYC 9755).", "PBEsol relaxation of a bulk metal in the DFT code (2 atoms): 8 s on 8 vCPUs (AMD EPYC).", "PBEsol relaxation of a clean slab, 2 runs (64 atoms): 29 to 307 s each on 16 vCPUs (AMD EPYC).", "PBEsol single point of a clean slab, with the search for lower states, in the DFT code (64 atoms): 246 s on 16 vCPUs (Intel Xeon).", "PBEsol states of a free atom in the DFT code (1 atoms): 11 s on 8 vCPUs (AMD EPYC).", "PBEsol points that settle a minimum, and its search for lower states, in the DFT code, 2 runs (65 atoms): 262 to 284 s each on 16 vCPUs (Intel Xeon, Intel Xeon 6975P-C).", "PBEsol points that settle a saddle, and its search for lower states, in the DFT code (65 atoms): 591 s on 16 vCPUs (Intel Xeon).", "RPBE relaxation of a bulk metal in the DFT code (2 atoms): 8 s on 8 vCPUs (AMD EPYC).", "RPBE relaxation of a clean slab, 2 runs (64 atoms): 36 to 311 s each on 16 vCPUs (AMD EPYC).", "RPBE single point of a clean slab, with the search for lower states, in the DFT code (64 atoms): 214 s on 16 vCPUs (AMD EPYC).", "RPBE states of a free atom in the DFT code (1 atoms): 11 s on 8 vCPUs (AMD EPYC).", "RPBE points that settle a minimum, and its search for lower states, in the DFT code, 2 runs (65 atoms): 233 to 268 s each on 16 vCPUs (AMD EPYC).", "RPBE points that settle a saddle, and its search for lower states, in the DFT code (65 atoms): 437 s on 16 vCPUs (Intel Xeon 6975P-C)."]}